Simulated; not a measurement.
{"formula": "BaAl2O4", "space_group": "Pnma", "property": "effective masses", "method": {"name": "r²SCAN without spin–orbit coupling or phonons, as the bare bands' conductivity masses, averaged over each edge's carriers at 300 K", "program": "The DFT code and BoltzTraP2 26.3.1", "known_error": "We have no test on bands as narrow as its holes', whose masses depend strongly on the functional, and whose real carriers often hop as small polarons, while in our tests the electrons' masses of 12 semiconductors were 8% off HSE06's."}, "notes": ["A carrier's mass is the harmonic mean over directions.", "The distance to the next band is the least at one k-point, among the states within 0.1 eV of the edge.", "The remaining notes are on the crystal's structure and ground state.", "The gap in r²SCAN is typically 20 to 30% too narrow, by our tests."], "caution": "The crystal's structure or ground state is in some doubt; see the notes after the results.", "structure": {"cell": {"a": 9.163, "b": 2.928, "c": 12.28}, "sites": [["Ba", "4c", 0.2363, 0.25, 0.179], ["Al", "4c", 0.0878, 0.25, 0.428], ["Al", "4c", 0.0834, 0.25, 0.9171], ["O", "4c", 0.0594, 0.25, 0.5747], ["O", "4c", 0.2992, 0.25, 0.8851], ["O", "4c", 0.3864, 0.25, 0.5233], ["O", "4c", 0.4507, 0.25, 0.3218]], "relaxed_in": "r²SCAN", "starting_structure": "a guess, made by putting other elements into a known structure and scaling its cell"}, "values": {"electron_mass_mₑ": 0.57, "electron_masses_by_direction_mₑ": {"along b": 0.21, "along a": 1.9, "along c": 37}, "electron_density_of_states_mass_mₑ": 2.0, "effective_density_of_conduction_states_at_300_K_per_cm3": 7.1e+19, "conduction_bottom_at": "Γ", "distance_to_the_next_conduction_band_eV": 0.0, "hole_mass_mₑ": 4.4, "hole_masses_by_direction_mₑ": {"along c": 3.5, "along a": 3.9, "along b": 7.3}, "hole_density_of_states_mass_mₑ": 8.8, "effective_density_of_valence_states_at_300_K_per_cm3": 6.5e+20, "valence_top_at": "Γ", "distance_to_the_next_valence_band_eV": 0.0}, "ground_state": {"method": "r²SCAN", "program": "dft", "energy_above_hull_meV_per_atom": 321, "magnetic_order": "none"}, "notes_on_the_results": {"notes": ["The remaining notes are on the crystal's structure and ground state.", "The crystal's relaxation moved far from the starting structure.", "The crystal lies 321 meV per atom above another structure of this formula, a measured one (COD 2002225) in space group P6_3."]}, "run_times": {"this_property": ["r²SCAN single point with band energies, 6 runs (28 atoms, 28 k-points): from 9 s (bands at 40 k-points) to 29 s (bands at 194 k-points) on 16 vCPUs (AMD EPYC), summing to 2.1 min.", "r²SCAN single point with band energies (28 atoms, 28 k-points, bands at 1 k-point): 15 s on 4 vCPUs (AMD EPYC).", "BoltzTraP2, band interpolation and Boltzmann transport (28 atoms, 9 bands, 709 irreducible k-points): 20 s on 4 vCPUs (Intel Xeon).", "Together these used 36 vCPU-minutes."]}}